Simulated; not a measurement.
{"formula": "BaVN3", "space_group": "P2_1/m", "property": "plasma frequency and Fermi velocity", "method": {"name": "r²SCAN", "program": "The DFT code and BoltzTraP2 26.3.1", "known_error": "In our tests on 28 metals, its plasma frequencies missed the measured ones by 13% in the median and were mostly too high, most of all in the magnets Fe and FeSn, at 1.7 and 2.6 times the measured."}, "notes": ["BoltzTraP2 interpolated the bands from 2880 irreducible k-points. The sums over the Fermi surface are at 300 K, without spin–orbit coupling. The plasma frequency is Drude's, unscreened. All electrons are taken to have one mean free path λ, which isn't calculated. Correlations that make electrons heavier are left out."], "caution": "Some of these results are doubtful; see the notes after them.", "values": {"plasma_frequency_eV": 0.57, "rms_fermi_velocity_1e5_m_per_s": 2.15, "resistivity_times_mean_free_path_1e-16_ohm_m2": 363, "lowest_plasma_frequency_eV": 0.22, "highest_plasma_frequency_eV": 0.8, "resistivity_times_mean_free_path_along_best_axis_1e-16_ohm_m2": 186, "resistivity_times_mean_free_path_along_worst_axis_1e-16_ohm_m2": null}, "structure": {"cell": {"a": 4.131, "b": 5.817, "c": 6.45, "beta": 101.64}, "sites": [["Ba", "2e", 0.3925, 0.25, 0.7208], ["V", "2e", 0.08, 0.25, 0.1726], ["N", "2a", 0, 0, 0], ["N", "2e", 0.4914, 0.25, 0.3094], ["N", "2e", 0.8155, 0.25, 0.3792]], "relaxed_in": "r²SCAN", "starting_structure": "a calculated one from the Alexandria database"}, "ground_state": {"method": "r²SCAN", "program": "dft", "energy_above_hull_meV_per_atom": 28, "magnetic_order": "none"}, "notes_on_the_results": {"notes": ["The plasma frequency is 0.80 eV along b, 0.56 at 10° from the normal to the bc plane and 0.22 at 10° from c, with a root mean square of 0.57. On their own k-mesh, these sums have 0.042 states per eV and atom at the Fermi level.", "The resistivity times λ is 186 × 10⁻¹⁶ Ω m² along b, 420 at 7° from the normal to the bc plane and 2000 at 7° from c, with a harmonic mean of 363. A product of over 999 isn't given as a value, since it is only rough, and the k-mesh's noise can make it far too low.", "In this method it has few carriers, whose number rests on a slight overlap of the bands, so these figures are only rough.", "The remaining notes are on the crystal's structure and ground state.", "The ground state's bands, in r²SCAN, touch or overlap only slightly, and that functional can close a real gap."]}, "run_times": {"this_property": ["r²SCAN single point with band energies, 8 runs (10 atoms, 300 k-points): from 6 s (bands at 154 k-points) to 29 s (bands at 1,440 k-points) on 16 vCPUs (AMD EPYC), summing to 1.8 min.", "BoltzTraP2, band interpolation and Boltzmann transport, 4 runs (10 atoms, 3 bands): from 3 s (154 irreducible k-points) to 57 s (2,880 irreducible k-points) on 4 vCPUs (AMD EPYC), summing to 70 s.", "Together these used 33 vCPU-minutes."]}}